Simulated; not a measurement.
{"formula": "CeMn2GeN", "space_group": "Cmcm", "property": "relaxed structure and formation energy", "method": {"name": "r²SCAN", "program": "dft", "known_error": "On magnetic metals in our tests, it missed measured formation enthalpies by 0.08 eV per atom and volumes by 2% on average. Its competing phases and elements may have used any of our builds. Put on one zero, their energies agreed within 0.13 meV per atom in nine of ten, but about one magnetic run in fifty ended in another state."}, "notes": ["A learned potential took the relaxation's first steps, and DFT finished it. No distortion of lower symmetry was looked for, except any that an order of spins or orbitals brings, so the crystal may be unstable against one.", "The hull is built from a list of measured and predicted phases of these elements, in the same method. Most of those were relaxed by a learned potential and then loosely by DFT, which in a few left the potential's cell as it was.", "In our tests the cohesive energies of 22 transition metals missed by 0.4 eV per atom on average, and a compound carries its elements' errors in proportion.", "Our list of phases has no other structure of this formula, so none was compared.", "r²SCAN leaves the 4f electron of trivalent Ce at the Fermi level, which can make an insulator a metal. A partly filled 4f shell has several states in r²SCAN, and a calculation can end in one that is up to 0.1 eV per atom above the lowest.", "r²SCAN can give a metal moments that are too large, or that the real one lacks, and can choose the wrong order.", "r²SCAN's large moments on Mn made several metals' volumes over 5% too large in our tests.", "The moment on Ce is the spin alone, without the orbital moment, which opposes the spin and is usually larger."], "caution": "Some of these results are doubtful; see the notes after them.", "values": {"formation_energy_eV_per_atom": -0.86, "energy_above_hull_meV_per_atom": 0, "cohesive_energy_eV_per_atom": 4.68, "band_gap_eV": 0.0, "states_at_fermi_level_per_eV_per_atom": 0.16, "unenhanced_sommerfeld_coefficient_mJ_per_K2_per_mol_of_atoms": 0.37, "density_g_per_cm3": 6.91, "volume_Å3_per_atom": 16.17, "magnetic_order": "ferrimagnetic", "kind_of_order_is_decided_in_this_method": false, "net_moment_μB_per_formula_unit": 1.0, "dimensions_of_bonding": 3, "is_polar": false, "nearest_neighbours_Å": {"Mn–N": 1.91, "Mn–Ge": 2.53, "Ce–N": 2.7}, "neighbours": {"Ce": "4 N at 2.70 Å, 3 Ge (1 at 3.14 and 2 at 3.23 Å), 10 Mn (4 at 3.27, 4 at 3.34 and 2 at 3.68 Å) and 4 Ce (2 at 3.78 and 2 at 3.86 Å)", "Mn": "1 N at 1.91 Å, 3 Ge (2 at 2.53 and 1 at 2.54 Å), 3 Mn (1 at 2.84 and 2 at 2.90 Å) and 4 Ce (2 at 3.27 and 2 at 3.34 Å)", "Ge": "6 Mn (4 at 2.53 and 2 at 2.54 Å) and 3 Ce (1 at 3.14 and 2 at 3.23 Å)", "N": "2 Mn at 1.91 Å (180° apart) and 4 Ce at 2.70 Å [NMn₂Ce₄ octahedron]"}, "shortest_distances_of_other_pairs_Å": {"Ge–Ge": 3.86}, "lowest_mixture_of_other_formulas": [{"formula": "Ce2MnN3", "space_group": "Immm", "share_of_atoms": 0.4, "formation_energy_eV_per_atom": -1.484, "structure_is_from": "the Materials Project"}, {"formula": "CeMn2Ge2", "space_group": "I4/mmm", "share_of_atoms": 0.333, "formation_energy_eV_per_atom": -0.605, "structure_is_from": "the Materials Project"}, {"formula": "Mn5Ge2", "space_group": "Ibam", "share_of_atoms": 0.156, "formation_energy_eV_per_atom": -0.169, "structure_is_from": "the Materials Project"}, {"formula": "Mn4Ge", "space_group": "I4/m", "share_of_atoms": 0.111, "formation_energy_eV_per_atom": -0.132, "structure_is_from": "our own calculations"}], "energy_above_that_mixture_meV_per_atom": -24}, "structure": {"cell": {"a": 3.857, "b": 11.45, "c": 7.323}, "sites": [["Ce", "4c", 0, 0.4592, 0.25], ["Mn", "8f", 0, 0.1628, 0.0564], ["Ge", "4c", 0, 0.7334, 0.25], ["N", "4a", 0, 0, 0]], "relaxed_in": "r²SCAN", "before_relaxation": {"source": "a calculated one from the Alexandria database", "space_group": "Cmcm", "cell": {"a": 3.626, "b": 11.119, "c": 7.248}, "sites": [["Ce", "4c", 0, 0.4618, 0.25], ["Mn", "8f", 0, 0.1649, 0.0531], ["Ge", "4c", 0, 0.7363, 0.25], ["N", "4a", 0, 0, 0]]}}, "notes_on_the_results": {"notes": ["The states at the Fermi level are averaged over about 0.1 eV. Its bands overlap so little that this average may be what gives it most of them, so they and the Sommerfeld coefficient are only rough.", "Through its 4 N, Ce shares edges with 4 Ce, and corners with 4 Ce (Ce–N–Ce 180°). That count leaves out Mn and Ge.", "The formation energy is relative to fcc Ce, antiferromagnetic δ-Mn (lower in r²SCAN than its usual form), diamond Ge and N₂ molecules.", "The magnetic order is undecided, since the lowest states are too close to rank with confidence.", "In its magnetic order, a distortion shifts atoms by up to 0.01 Å, which is averaged out in the structure that is given.", "It has no gap, as the valence and conduction bands overlap, by at least 0.05 eV.", "Its bands, in r²SCAN, touch or overlap only slightly, and that functional can close a real gap."]}, "run_times": {"relaxation_and_ground_state": ["The learned potential PET-OMat, first guess at the structure, which DFT may not use (10 atoms): 15 s on 4 vCPUs (AMD EPYC).", "r²SCAN single point, 9 runs (10 atoms, spin-polarised): from 13 s (72 k-points) to 60 s (288 k-points, light settings) on 4 vCPUs (Intel Xeon), summing to 5.4 min.", "r²SCAN single point, 17 runs (spin-polarised): from 13 s to 35 s (both of those: 20 atoms, 144 k-points, light settings) on 16 vCPUs (Intel Xeon), summing to 7.0 min.", "r²SCAN relaxation, 4 runs (10 atoms, spin-polarised): from 12 s (240 k-points, 4 steps) to 40 s (300 k-points, 8 steps) on 16 vCPUs, summing to 2.0 min.", "r²SCAN single point, 6 runs (10 atoms, spin-polarised, light settings): from 1.8 min to 8.4 min (both of those: 288 k-points) on 4 vCPUs (Intel Xeon), summing to 23 min.", "r²SCAN single point, 10 runs (spin-polarised): from 60 s (10 atoms, 288 k-points, light settings) to 9.1 min (20 atoms, 144 k-points, light settings) on 16 vCPUs (Intel Xeon), summing to 35 min.", "r²SCAN relaxation, 4 runs (10 atoms, 240 k-points, spin-polarised): from 4.6 min (2 steps) to 11 min (12 steps) on 16 vCPUs (Intel Xeon), summing to 30 min.", "r²SCAN single point with band energies, 6 runs (10 atoms, 540 k-points, spin-polarised): from 4.0 min (bands at 8 k-points) to 5.3 min (bands at 244 k-points) on 16 vCPUs (Intel Xeon), summing to 28 min.", "Together these used 29 vCPU-hours."]}}